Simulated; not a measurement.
{"formula": "Pd2AuBi2", "space_group": "Immm", "property": "relaxed structure and formation energy", "method": {"name": "r²SCAN", "program": "dft", "known_error": "On compounds other than oxides and halides in our tests, it missed measured formation enthalpies by 0.06 eV per atom and volumes by 1.6% on average. Its competing phases and elements may have used any of our builds. Put on one zero, their energies agreed within 0.13 meV per atom in nine of ten, but about one magnetic run in fifty ended in another state."}, "notes": ["A learned potential took the relaxation's first steps, and DFT finished it. No distortion of lower symmetry was looked for, except any that an order of spins or orbitals brings, so the crystal may be unstable against one.", "The values with spin–orbit coupling rest on a further run, with no atom moved. All the others leave it out. In our tests on four compounds of Pb, formation energies lay 0.12 eV per atom below measured enthalpies on average without the coupling, and 0.03 below with it.", "The hull is built from a list of measured and predicted phases of these elements, in the same method. Most of those were relaxed by a learned potential and then loosely by DFT, which in a few left the potential's cell as it was.", "In our tests the cohesive energies of 22 transition metals missed by 0.4 eV per atom on average, and a compound carries its elements' errors in proportion.", "Without spin–orbit coupling, which lowers free atoms of Tl, Pb, Bi and Po, the cohesive energy is too high.", "The states at the Fermi level are averaged over about 0.1 eV.", "The formation energy is relative to fcc Pd (ferromagnetic in r²SCAN, unlike the real metal; the moments lower that metal by about 10 meV per Pd atom), fcc Au and rhombohedral Bi.", "Our list of phases has no other structure of this formula, so none was compared."], "values": {"formation_energy_eV_per_atom": -0.155, "energy_above_hull_meV_per_atom": 84, "cohesive_energy_eV_per_atom": 3.39, "band_gap_eV": 0.0, "states_at_fermi_level_per_eV_per_atom": 0.39, "unenhanced_sommerfeld_coefficient_mJ_per_K2_per_mol_of_atoms": 0.92, "density_g_per_cm3": 13.02, "volume_Å3_per_atom": 21.12, "magnetic_order": "none", "formation_energy_with_spin_orbit_eV_per_atom": -0.099, "band_gap_with_spin_orbit_eV": 0.0, "states_at_fermi_level_with_spin_orbit_per_eV_per_atom": 0.41, "dimensions_of_bonding": 3, "is_polar": false, "nearest_neighbours_Å": {"Pd–Au": 2.73, "Pd–Bi": 2.95}, "neighbours": {"Pd": "2 Au at 2.73 Å, 1 Pd at 2.78 Å and 6 Bi (4 at 2.95 and 2 at 3.05 Å)", "Au": "4 Pd at 2.73 Å and 4 Bi at 3.10 Å", "Bi": "6 Pd (4 at 2.95 and 2 at 3.05 Å), 2 Au at 3.10 Å and 1 Bi at 3.39 Å"}, "shortest_distances_of_other_pairs_Å": {"Au–Au": 3.94}, "lowest_mixture_of_other_formulas": [{"formula": "PdBi", "space_group": "P6_3/mmc", "share_of_atoms": 0.8, "formation_energy_eV_per_atom": -0.298, "structure_is_from": "the Materials Project"}, {"formula": "Au", "share_of_atoms": 0.2}], "energy_above_that_mixture_meV_per_atom": 84}, "structure": {"cell": {"a": 3.941, "b": 6.546, "c": 8.188}, "sites": [["Pd", "4g", 0, 0.2879, 0], ["Au", "2b", 0, 0.5, 0.5], ["Bi", "4i", 0, 0, 0.2929]], "relaxed_in": "r²SCAN", "before_relaxation": {"source": "a calculated one from the Alexandria database", "space_group": "Immm", "cell": {"a": 3.976, "b": 6.593, "c": 8.262}, "sites": [["Pd", "4g", 0, 0.2883, 0], ["Au", "2b", 0, 0.5, 0.5], ["Bi", "4i", 0, 0, 0.2929]]}}, "notes_on_the_results": {"notes": ["No lower state came from starting with parallel spins."]}, "run_times": {"relaxation_and_ground_state": ["The learned potential PET-MAD, first guess at the structure, which DFT may not use (5 atoms): 11 s on 4 vCPUs (AMD EPYC).", "r²SCAN single point, 5 runs (5 atoms): from 9 s (288 k-points, light settings) to 21 s (864 k-points) on 4 vCPUs (Intel Xeon), summing to 73 s.", "r²SCAN relaxation (5 atoms, 360 k-points, 6 steps): 34 s on 4 vCPUs (Intel Xeon).", "r²SCAN relaxation (5 atoms, 864 k-points, 6 steps): 11 s on 16 vCPUs (AMD EPYC).", "r²SCAN single point with band energies (5 atoms, 432 k-points, bands at 356 k-points): 37 s on 4 vCPUs (Intel Xeon).", "r²SCAN single point with density of states (5 atoms, 256 k-points, 2,048-point k-mesh for the density of states): 14 s on 4 vCPUs (Intel Xeon).", "r²SCAN+SOC single point with density of states (5 atoms, 256 k-points, 2,048-point k-mesh for the density of states): 19 s on 16 vCPUs (AMD EPYC).", "Together these used 19 vCPU-minutes."]}}